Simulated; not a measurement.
{"formula": "Ca2Sb", "space_group": "I4/mmm", "property": "effective masses", "method": {"name": "HSE06 without spin–orbit coupling or phonons, as the bare bands' conductivity masses, averaged over each edge's carriers at 300 K", "program": "dft"}, "notes": ["Coordinates of k are in the reciprocal axes of the conventional cell.", "The remaining notes are on the crystal's structure and ground state.", "The ground state's two gaps alone don't show whether spin–orbit coupling has inverted the bands."], "caution": "Some of these results are doubtful; see the notes after them.", "structure": {"cell": {"a": 4.742, "c": 16.643}, "sites": [["Ca", "4c", 0, 0.5, 0], ["Ca", "4e", 0, 0, 0.1751], ["Sb", "4e", 0, 0, 0.3644]], "relaxed_in": "r²SCAN+rVV10", "starting_structure": "a calculated one from the Materials Project"}, "values": {"electron_mass_mₑ": 0.71, "electron_mass_in_the_lightest_direction_mₑ": 0.52, "electron_mass_in_the_heaviest_direction_mₑ": 2.9, "electron_density_of_states_mass_mₑ": 1.2, "effective_density_of_conduction_states_at_300_K_per_cm3": 3.4e+19, "hole_mass_mₑ": 1.2, "hole_mass_in_the_lightest_direction_mₑ": 1.1, "hole_mass_in_the_heaviest_direction_mₑ": 1.5, "hole_density_of_states_mass_mₑ": 2.7, "effective_density_of_valence_states_at_300_K_per_cm3": 1.1e+20}, "ground_state": {"method": "r²SCAN+rVV10", "program": "dft", "energy_above_hull_meV_per_atom": 0, "magnetic_order": "none"}, "notes_on_the_results": {"notes": ["Electrons at 300 K, from the DFT code's levels in HSE06, without spin–orbit coupling, which in r²SCAN hardly moves the levels near the edge. The sums are on a k-mesh of 20,736 points, which is filled where there are carriers. HSE06's levels were found at 157 distinct points, and give a gap of 0.43 eV. The electrons lie in two valleys at the zone-boundary point k = (0.5, 0.5, 0.5).", "Over all their valleys, the conductivity mass is 0.52 mₑ in the ab plane and 2.86 along c, with a harmonic mean of 0.71. The density-of-states mass is 1.22 mₑ, and so the complexity factor is 2.2, which is that mass over the conductivity mass's harmonic mean in all three directions, both unrounded, to the power 3/2. Among the calculated states within 0.1 eV of the edge, the next band lies at least 0.22 eV higher at the same wavevector.", "Holes at 300 K, from the DFT code's levels in HSE06, without spin–orbit coupling, which in r²SCAN hardly moves the levels near the edge. The sums are on a k-mesh of 3,888 points, which is filled where there are carriers. HSE06's levels were found at 146 distinct points, and give a gap of 0.43 eV. The holes lie in four valleys near k = (0.33, 0.33, 1).", "Over all their valleys, the conductivity mass is 1.10 mₑ in the ab plane and 1.55 along c, with a harmonic mean of 1.22. The density-of-states mass is 2.67 mₑ, and so the complexity factor is 3.3, which is that mass over the conductivity mass's harmonic mean in all three directions, both unrounded, to the power 3/2. Among the calculated states within 0.1 eV of the edge, the next band lies at least 1.71 eV lower at the same wavevector.", "The remaining notes are on the crystal's structure and ground state.", "In r²SCAN+rVV10, a gap as narrow as this crystal's is often half the real one, or less."], "on_the_method": {"known_error": "We have no test on so narrow a gap, and in our tests on 15 crystals without moments and with gaps over 1 eV, HSE06's electron masses were typically 10% from the measured ones, while holes' are less sure."}}, "run_times": {"this_property": ["HSE06 single point with band energies, 21 runs (6 atoms, 72 k-points): from 16 s (bands at 1 k-point) to 6.0 min (bands at 36 k-points) on 16 vCPUs, summing to 44 min.", "r²SCAN single point with band energies, 2 runs (6 atoms, 75 k-points): 4 s (bands at 32 k-points) and 4 s (bands at 33 k-points) on 4 vCPUs (AMD EPYC).", "r²SCAN+SOC single point with band energies, 2 runs (6 atoms, 75 k-points): 10 s (bands at 33 k-points) and 17 s (bands at 32 k-points) on 16 vCPUs (AMD EPYC).", "Together these used 12 vCPU-hours."]}}